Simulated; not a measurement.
{"formula": "SrRhPd2B", "space_group": "P4/mmm", "property": "optical response and colour of a metal", "method": {"name": "r²SCAN", "program": "dft", "known_error": "In our tests on 21 metals, its reflectance near 633 nm missed the measured one by 4 percentage points in the median, but by 19 to 28 in copper, TiN and AuAl₂, and in an earlier test by 38 in VN."}, "notes": ["The spectrum is that of independent particles, without local fields or spin–orbit coupling. The free electrons' damping isn't calculated, but taken as 0.1 eV. The transitions between bands are smeared by 0.1 eV, and their lifetimes, which would smooth peaks and dips, are left out.", "A reflectance is a flat surface's at normal incidence, and the colour is that of its mirror reflection in daylight. They and ε are means over polarisations. The film is free-standing and has that mean ε, and the sunlight is AM1.5G. The sphere is far smaller than the wavelength, and a value for a range is a mean over photon energy.", "The lowest plasmon is taken as the first energy at which ε₁ rises through zero with an ε₂ under 2, or under 5 if that zero is sharp. The strongest peak of energy loss can lie far higher. Over 8 eV ε₁ often grazes zero, so the plasmon can be many eV wide, and another zero could have counted. Its energy hasn't been tested against measurement."], "values": {"unscreened_plasma_energy_of_free_electrons_eV": 3.09, "least_unscreened_plasma_energy_over_polarisations_eV": 2.87, "polarisation_of_plasmon_and_onset": "along c", "lowest_plasmon_eV": 13.18, "interband_onset_eV": 0.53, "reflectance_percent": {"450 nm": 51, "550 nm": 58, "633 nm": 59, "650 nm": 59}, "permittivity_at_633_nm": {"ε1": -2.0, "ε2": 27}, "interband_ε2": {"0.5 eV": 10, "0.75 eV": 16, "1 eV": 22, "1.25 eV": 30, "1.5 eV": 31, "2 eV": 25, "3 eV": 9.9, "5 eV": 4.3}, "plasmonic_quality_−ε1/ε2_at_633_nm": 0.08, "colour_CIELAB": {"L*": 81, "a*": -3, "b*": 6, "C*": 6}, "sunlight_absorbed_by_an_opaque_piece_percent": 45, "daylight_through_a_10_nm_film_percent": 21, "width_of_hyperbolic_range_eV": 0.0, "absorption_of_a_small_sphere_in_water_um2_per_um3": {"400 to 700 nm": 18, "700 to 1350 nm": 3.8}, "mean_interband_ε2_from_800_to_2500_nm": 22}, "structure": {"cell": {"a": 4.359, "c": 4.202}, "sites": [["Sr", "1a", 0, 0, 0], ["Rh", "1c", 0.5, 0.5, 0], ["Pd", "2e", 0, 0.5, 0.5], ["B", "1d", 0.5, 0.5, 0.5]], "relaxed_in": "r²SCAN", "starting_structure": "a calculated one from the Alexandria database"}, "ground_state": {"method": "r²SCAN", "program": "dft", "energy_above_hull_meV_per_atom": 93, "magnetic_order": "none"}, "notes_on_the_results": {"notes": ["The free electrons' plasma energy is 3.09 eV (2.9 across c and 3.5 along c). The plasmon is given for light polarised along c, where the crystal conducts best. That polarisation's ε₁ first rises through zero at 0.57 eV, but with an ε₂ of 7.9 that is too damped to count as a plasmon. The lowest zero that is sharp, or has little loss, is the plasmon at 13.18 eV.", "Up to 8 eV, the mean ε₂ of the transitions between bands has local peaks of 32 at 1.4 eV and 5.1 at 6.5 eV. For light polarised along c, the ε₂ of the transitions between bands first reaches 1 at 0.53 eV. A clear window, in which it stays under 1 just above the plasmon, is looked for only where the plasmon lies under 5 eV.", "At 633 nm, depending on the polarisation, it reflects 57% across c and 64% along c, a contrast of 7 points.", "Between 0.5 and 5 eV, a small sphere of it in water absorbs with its most prominent peak at 4.84 eV, where its cross-section for each volume is 69 μm² per μm³ and ε is −0.28 + 3.6i for the polarisation that absorbs most. The sphere's plasmon needs ε₁ near −3.5 and a small ε₂.", "From 3.69 eV to 4.91 eV, ε₁ is negative for one polarisation and positive for another. But to count as hyperbolic it has to be larger in size than ε₂ in both, and no such range is 0.05 eV wide. Within that stretch it comes nearest at 4.56 eV, where ε is 0.87 + 5.8i across c and −1.0 + 3.8i along c."]}, "run_times": {"this_property": ["r²SCAN single point with independent-particle optics (5 atoms, 686 k-points, 80 bands, k·p interpolation between the k-points): 55 s on 4 vCPUs (Intel Xeon)."]}}